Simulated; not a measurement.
{"formula": "Y3ZrN4", "space_group": "Cmmm", "property": "plasma frequency and Fermi velocity", "method": {"name": "r²SCAN", "program": "The DFT code and BoltzTraP2 26.3.1", "known_error": "In our tests on 28 metals, its plasma frequencies missed the measured ones by 13% in the median and were mostly too high, most of all in the magnets Fe and FeSn, at 1.7 and 2.6 times the measured."}, "notes": ["BoltzTraP2 interpolated the bands from 312 irreducible k-points. The sums over the Fermi surface are at 300 K, without spin–orbit coupling. The plasma frequency is Drude's, unscreened. All electrons are taken to have one mean free path λ, which isn't calculated. Correlations that make electrons heavier are left out."], "values": {"plasma_frequency_eV": 4.87, "rms_fermi_velocity_1e5_m_per_s": 9.2, "resistivity_times_mean_free_path_1e-16_ohm_m2": 19.2, "lowest_plasma_frequency_eV": 4.67, "highest_plasma_frequency_eV": 5.02, "resistivity_times_mean_free_path_along_best_axis_1e-16_ohm_m2": 18.3, "resistivity_times_mean_free_path_along_worst_axis_1e-16_ohm_m2": 20.6}, "structure": {"cell": {"a": 6.807, "b": 9.591, "c": 3.39}, "sites": [["Y", "2a", 0, 0, 0], ["Y", "4f", 0.25, 0.25, 0.5], ["Zr", "2b", 0.5, 0, 0], ["N", "4h", 0.2637, 0, 0.5], ["N", "4i", 0, 0.2587, 0]], "relaxed_in": "r²SCAN", "starting_structure": "a calculated one from the Alexandria database"}, "ground_state": {"method": "r²SCAN", "program": "dft", "energy_above_hull_meV_per_atom": 6, "magnetic_order": "none"}, "notes_on_the_results": {"notes": ["The plasma frequency is 5.02 eV along c, 4.90 along a and 4.67 along b, with a root mean square of 4.87.", "The resistivity times λ is 18.3 × 10⁻¹⁶ Ω m² along c, 18.7 along a and 20.6 along b, with a harmonic mean of 19.2."]}, "run_times": {"this_property": ["r²SCAN single point with band energies (8 atoms, 384 k-points, bands at 120 k-points): 12 s on 4 vCPUs (AMD EPYC).", "r²SCAN single point with band energies, 2 runs (8 atoms, 384 k-points): 6 s (bands at 320 k-points) and 9 s (bands at 312 k-points) on 16 vCPUs (AMD EPYC).", "BoltzTraP2, band interpolation and Boltzmann transport, 2 runs (8 atoms, 2 bands): 6 s (120 irreducible k-points) and 6 s (312 irreducible k-points) on 4 vCPUs (Intel Xeon).", "Together these used 5.6 vCPU-minutes."]}}